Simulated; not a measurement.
{"formula": "RhTc2O8", "space_group": "C2/m", "property": "relaxed structure and formation energy", "method": {"name": "r²SCAN+rVV10", "program": "dft", "known_error": "On layered crystals in our tests, it missed measured formation enthalpies by 0.08 eV per atom and volumes by 1.9% on average. Its competing phases and elements may have used any of our builds. Put on one zero, their energies agreed within 0.13 meV per atom in nine of ten, but about one magnetic run in fifty ended in another state."}, "notes": ["The hull is built from a list of measured and predicted phases of these elements, in the same method. Most of those were relaxed by a learned potential and then loosely by DFT, which in a few left the potential's cell as it was.", "In our tests the cohesive energies of 22 transition metals missed by 0.4 eV per atom on average, and a compound carries its elements' errors in proportion.", "The density takes Tc's mass number as 98.", "A label such as O1 counts that element's sites, in the structure's order.", "The formation energy is relative to fcc Rh, hcp Tc and O₂ molecules.", "Our list of phases has no other structure of this formula, so none was compared.", "Technetium has no stable isotope, so this crystal is radioactive.", "Its gap is called direct or indirect in the zone of the magnetic cell, which is twice as large as the crystal's primitive cell and folds its bands.", "r²SCAN+rVV10 can choose the wrong magnetic order, or give one to a crystal that really has none."], "caution": "Some of these results are doubtful; see the notes after them.", "values": {"formation_energy_eV_per_atom": -1.305, "energy_above_hull_meV_per_atom": 58, "cohesive_energy_eV_per_atom": 5.12, "band_gap_eV": 0.06, "gap_is_direct": false, "least_direct_gap_eV": 0.17, "density_g_per_cm3": 5.09, "volume_Å3_per_atom": 12.64, "magnetic_order": "antiferromagnetic", "kind_of_order_is_decided_in_this_method": false, "net_moment_μB_per_formula_unit": 0.0, "dimensions_of_bonding": 3, "is_polar": false, "nearest_neighbours_Å": {"Tc–O": 1.72, "Rh–O": 1.98}, "neighbours": {"Rh": "6 O (4 at 1.98 and 2 at 2.03 Å) [RhO₆ octahedron]", "Tc": "4 O (1 at 1.72 and 3 at 1.75 Å) [TcO₄ tetrahedron, angles 103 to 122°]", "O1": "1 Tc at 1.75 Å and 1 Rh at 2.03 Å (Tc–O–Rh 134°)", "O2": "1 Tc at 1.72 Å", "O3": "1 Tc at 1.75 Å and 1 Rh at 1.98 Å (Tc–O–Rh 159°)"}, "shortest_distances_of_other_pairs_Å": {"Tc–Tc": 3.42, "Rh–Tc": 3.48}, "lowest_mixture_of_other_formulas": [{"formula": "Tc2O7", "space_group": "Pbca", "share_of_atoms": 0.482, "formation_energy_eV_per_atom": -1.387, "structure_is_from": "the Materials Project"}, {"formula": "Rh2TcO6", "space_group": "P4_2/mnm", "share_of_atoms": 0.409, "formation_energy_eV_per_atom": -1.289, "structure_is_by_analogy": true}, {"formula": "Tc18O49", "space_group": "P2/m", "share_of_atoms": 0.109, "formation_energy_eV_per_atom": -1.538, "structure_is_by_analogy": true}], "energy_above_that_mixture_meV_per_atom": 58}, "structure": {"cell": {"a": 9.247, "b": 5.815, "c": 5.181, "beta": 92.99}, "sites": [["Rh", "2a", 0, 0, 0], ["Tc", "4i", 0.3421, 0, 0.3133], ["O", "4i", 0.1529, 0, 0.297], ["O", "4i", 0.3867, 0, 0.639], ["O", "8j", 0.1148, 0.2368, 0.8271]], "relaxed_in": "r²SCAN+rVV10", "before_relaxation": {"source": "a calculated one from the Alexandria database", "space_group": "P-3m1", "cell": {"a": 5.752, "c": 6.649}, "sites": [["Rh", "1a", 0, 0, 0], ["Tc", "2d", "1/3", "2/3", 0.2678], ["O", "2d", "1/3", "2/3", 0.526], ["O", "6i", 0.1662, 0.8338, 0.179]]}}, "notes_on_the_results": {"notes": ["DFT reaches this structure both by itself and after a learned potential has taken the relaxation's first steps. No distortion of lower symmetry was looked for, except any that an order of spins or orbitals brings, so the crystal may be unstable against one.", "The crystal's relaxation began in space group P-3m1 with 11 atoms in the primitive cell, and didn't keep that symmetry.", "Through its 6 O, Rh shares corners with 6 Tc. Through its 4 O, Tc shares corners with 3 Rh.", "The strongest bonds, judged by their lengths, form layers, but the longer bonds between those add up to enough for the network to count as three-dimensional. They wouldn't if all were about 0.1 Å longer, so calling it three-dimensional says little about how firmly the layers hold.", "The magnetic order is undecided, since the lowest states are too close to rank with confidence.", "The starting structure's symmetry leaves electrons in a partly filled degenerate level, so strains that split it were tried too, and led to this state.", "In r²SCAN+rVV10, a gap as narrow as this crystal's is often half the real one, or less."]}, "run_times": {"relaxation_and_ground_state": ["The learned potential PET-MAD, first guess at the structure, which DFT may not use (11 atoms): 12 s on 4 vCPUs (AMD EPYC).", "r²SCAN+rVV10 single point, 13 runs (11 atoms): from 8 s (5×5×5 k-mesh, light settings) to 17 s (5×5×5 k-mesh, spin-polarised, light settings) on 4 vCPUs (Intel Xeon), summing to 2.7 min.", "r²SCAN+rVV10 single point, 24 runs (spin-polarised): from 6 s (11 atoms, 5×5×5 k-mesh, light settings) to 36 s (22 atoms, 72 k-points, light settings) on 16 vCPUs (Intel Xeon), summing to 5.3 min.", "r²SCAN+rVV10 relaxation, 10 runs (spin-polarised): from 6 s (11 atoms, 5×5×5 k-mesh, 2 steps) to 1.8 min (11 atoms, 240 k-points, 22 steps) on 16 vCPUs (Intel Xeon), summing to 5.9 min.", "r²SCAN+rVV10 single point with band energies, 4 runs (22 atoms, 336 k-points, spin-polarised): from 65 s (bands at 91 k-points) to 92 s (bands at 45 k-points) on 16 vCPUs (Intel Xeon), summing to 5.0 min.", "Together these used 4.5 vCPU-hours."]}}